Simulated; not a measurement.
{"formula": "CaZnAs2", "space_group": "P4/nmm", "property": "orbital make-up of the electronic states", "method": {"name": "r²SCAN, with Löwdin's projections of the states", "program": "our DFT code", "known_error": "In our tests on 61 crystals, our DFT code and VASP agreed within 0.05 eV on a centre and 1 point on a share nine times in ten, but another choice of orbitals often changes a share by 10 to 60% of itself, and typically moves a centre by 0.1 eV, or by 0.3 for an early metal's d and 0.7 for a metal's p."}, "notes": ["Our DFT code projects the states on free atoms' orbitals, made orthogonal by Löwdin's method, and our own script averages over energy, so counts and shares are approximate.", "A shell's centre is the mean energy of the middle 80% of its filled states, over all its element's atoms, and its marks are the means around their 10% and 90% points. Its count includes its share of the bonds, so a formally empty shell has one too.", "In our tests against measurement (in arXiv:1505.05245 and arXiv:2007.11150), r²SCAN put the d states of Zn and Cd 1.6 to 3.2 eV too high.", "Energies are from the Fermi level, and states are counted down to −17 eV. A shell may have gaps between its marks, so its centre is a mean and needn't be a level. Weight in a distant band can pull a mark far out, and the centre too.", "Densities of states are of both spins, and are converged to about 5%, except beside narrow peaks and in dips. Those at the Fermi level are averaged over about 0.1 eV, so beside a steep edge they take in its tail.", "The rest of the states lies in shells that aren't named, such as most elements' outer s, or in no orbital, as between the atoms. Most metals' empty p shells aren't projected on, so their neighbours' counts and shares take in part of that weight.", "The empty d shell of Ca is projected on for the shares, and not for the counts.", "The d shell of Ca is wide enough to take in part of the neighbours' states, so its weight at the Fermi level can be too high."], "structure": {"origin_choice": 2, "cell": {"a": 3.963, "c": 10.642}, "sites": [["Ca", "2c", 0.25, 0.25, 0.281], ["Zn", "2a", 0.75, 0.25, 0], ["As", "2b", 0.75, 0.25, 0.5], ["As", "2c", 0.25, 0.25, 0.8492]], "relaxed_in": "r²SCAN", "starting_structure": "a calculated one from the Alexandria database"}, "values": {"filled_shells": {"Zn 3d": {"electrons_per_atom": 10.0, "centre_eV": -8.01, "lower_mark_eV": -8.4, "upper_mark_eV": -7.7}, "As 4s": {"electrons_per_atom": 1.8, "centre_eV": -10.86, "lower_mark_eV": -12.5, "upper_mark_eV": -6.0}, "As 4p": {"electrons_per_atom": 4.2, "centre_eV": -2.93, "lower_mark_eV": -6.3, "upper_mark_eV": -1.0}}, "states_at_the_fermi_level_per_eV_per_atom": 0.17, "mean_states_per_eV_per_atom_in_ranges_from_the_fermi_level": {"−1.5 to 0 eV": 0.32, "−0.3 to 0 eV": 0.15, "0 to 0.3 eV": 0.095, "0 to 1.5 eV": 0.12}, "shares_at_the_fermi_level_percent": {"As 4p": 62, "Ca 3d": 30, "As 4s": 4, "the rest": 3}, "states_at_the_fermi_level_per_eV_per_atom_of_its_element": {"Ca 3d": 0.21, "Zn 3d": 0.001, "As 4s": 0.015, "As 4p": 0.21}}, "ground_state": {"method": "r²SCAN", "program": "our DFT code", "energy_above_hull_meV_per_atom": 61, "magnetic_order": "none"}, "notes_on_the_results": {"notes": ["Within 1.5 eV of the Fermi level the density of states, per eV and atom and averaged over about 0.1 eV, is highest (0.59) at the lower end of that range. Within 1.5 eV of the Fermi level it is lowest (0.092) at +0.80 eV."]}, "run_times": {"this_property": ["Our DFT code, r²SCAN single point with density of states, 2 runs (8 atoms, 324 k-points, 2,023-point k-mesh for the density of states): 12 to 13 s each on 16 vCPUs (AMD EPYC).", "Of these, the runs added for the analysis of the shells (methods run: r²SCAN) used 3.5 vCPU-minutes.", "Of these, the runs added for the analysis of the Fermi level (methods run: r²SCAN) used 3.2 vCPU-minutes.", "A calculation may also rest on runs that weren't added for it."]}}